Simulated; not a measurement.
{"material": "rutile TiO₂ with 2 Al for Ti and 2 Cl for O in 8 formula units, in the lowest arrangement found, stress-free", "wanted": "its energy against competing phases", "series": ["rutile TiO₂ with 2 Al for Ti in 8 formula units, made neutral, in the lowest arrangement found, stress-free: what makes it neutral changes", "rutile TiO₂ with n times 1 Al for Ti and 1 Cl for O, in the lowest arrangement found, stress-free: the share changes", "rutile TiO₂ with 2 M for Ti and 2 Cl for O in 8 formula units, in the lowest arrangement found, stress-free: M changes"], "method": "Plane-wave PAW DFT in VASP 6.6.1 (a patched build, r10 and r13), at 0 K and without spin, in a neutral periodic cell, Ti₆Al₂O₁₄Cl₂. It has a cutoff of 600 eV, mostly the GW potentials, a correction for Pulay stress, and 16 k-points, moved a quarter of a step off Γ. The learned potential PET-MAD relaxed all 96 distinct arrangements of the added and missing atoms. It then searched for distortions from 222 shaken starts, and PBEsol relaxed its lowest 6 minima and went on from the lowest. The arrangements had two searches, of which the second and longer favoured symmetric ones, and replaced the first only if PBEsol put it 3 meV per formula unit lower. Each functional relaxed the atoms and the lattice itself, and went on downhill wherever a vibration at Γ was unstable, alone or with a strain, whose stiffness was taken from the learned potential. So only distortions with this cell's period were tried. Each other phase has its own search and relaxations, in a cell and on a k-mesh of its own. The α-PbO₂-type and brookite cells had no test of their vibrations in DFT. For the α-PbO₂-type cell, each functional relaxed PBEsol's lowest form and at least one other, which PBEsol put within 20 meV per formula unit of its lowest, or within 5 meV for each 1% less volume, and which was over 2% denser or the first search's lowest. Each kept its own lowest that was still that phase. In r²SCAN+rVV10 and the LDA the kept form came from a start that PBEsol had put higher. The other functionals then relaxed each such form too, and took it if it was lower and still that phase. PBEsol had put 5 other forms of the anatase cell, with up to 10.9% less volume, within 32 meV per formula unit of its own, so r²SCAN+rVV10 and the LDA then relaxed them too. That gave no minimum of this phase over 0.5 meV per formula unit below the one that each functional already had, which may be such a form itself. Since the functionals then had different forms of the anatase cell, PBEsol relaxed another functional's form too. That gave no minimum of this phase over 0.5 meV per formula unit below the one that each functional already had, which may be such a form itself. HSE06's energies are for the r²SCAN+rVV10 structures, as PBEsol's on a fine k-mesh plus the hybrid's change from it on a coarse one. For the α-PbO₂-type cell it has the lower of two: on the form that r²SCAN+rVV10 kept, and on that functional's relaxation of the one that PBEsol had chosen.", "definitions": "A formula unit is that of the undoped host, TiO₂, with its share of any added or missing atoms. Energies have no zero-point or thermal part, and no surfaces. A cell's framework is the bonds of the cations on Ti's sites, up to 1.3 times each one's mean length. The cell counts as its phase while it keeps most of the ideal framework's bonds, gains few others, and keeps roughly its shape, so it may be tilted, distorted, or rebuilt around a dopant. Coordinations are Hoppe's effective ones.", "known_errors": ["Against measurements, where the first method is judged by marks that were set beforehand.", "The enthalpy from undoped rutile to anatase, brookite and α-PbO₂-type TiO₂, in r²SCAN+rVV10, PBEsol, the LDA and HSE06: 3 changes are off by 169%, 287%, 240% and 305% of their mean size (mark 50%); the sign is right in 0, 0, 0 and 0 of 3 (mark 100%). That misses.", "Every method here puts undoped anatase, brookite and α-PbO₂-type TiO₂ below rutile, though all three are measured to lie above it.", "In four cases, finer k-meshes moved these energies by up to 1.5 meV per formula unit (6% of that difference), and HSE06's by up to 4 meV (1% of that one).", "A doped cell is one arrangement, and not an average over them. So the arrangement, and the cell's shape, can decide the sign of a change, and of a trend with the share.", "The learned potential slightly favours polar forms. Of the first 135 cells that were searched again from another seed, two ended lower, by 1 and 4 meV per formula unit. "], "doubts": ["Some of these results are doubtful; see the notes after them."], "the anatase phase's energy over the rutile one's, in meV per formula unit": {"r²SCAN+rVV10": 22.7, "PBEsol": -18.4, "LDA": 22.1, "HSE06": -76.2, "methods_agree_on_the_sign": "no"}, "the α-PbO₂-type phase's energy over the rutile one's, in meV per formula unit": {"r²SCAN+rVV10": -1.2, "PBEsol": -5.3, "LDA": -34.5, "HSE06": -41.1, "methods_agree_on_the_sign": "too close to tell"}, "the brookite phase's energy over the rutile one's, in meV per formula unit": {"r²SCAN+rVV10": -49.4, "PBEsol": -51.0, "LDA": -61.1, "HSE06": -56.1, "methods_agree_on_the_sign": "yes"}, "changes": {"from": "rutile TiO₂, stress-free", "the anatase phase's energy over the rutile one's, in meV per formula unit": {"r²SCAN+rVV10": 27.0, "PBEsol": 44.4, "LDA": 56.7, "HSE06": 15.1, "methods_agree_on_the_sign": "yes"}, "the α-PbO₂-type phase's energy over the rutile one's, in meV per formula unit": {"r²SCAN+rVV10": 25.4, "PBEsol": 17.1, "LDA": -6.0, "HSE06": -34.9, "methods_agree_on_the_sign": "no"}, "the brookite phase's energy over the rutile one's, in meV per formula unit": {"r²SCAN+rVV10": -33.7, "PBEsol": -9.7, "LDA": -29.7, "HSE06": -15.3, "methods_agree_on_the_sign": "yes"}}, "each_phase_in_r²SCAN+rVV10": {"rutile": {"space_group": "Cm", "a_b_c_A": [4.807, 4.807, 2.958], "volume_per_formula_unit_A3": 33.82, "mean_bond_A_and_coordination": {"Ti": [1.917, 4.9], "Al": [1.901, 4.8]}, "framework's_bonds": {"ideal": 48, "lost": 4, "new": 0}, "largest_shift_from_an_ideal_site_A": 0.52, "HSE06_gap_eV": 3.86}, "anatase": {"space_group": "P-1", "a_b_c_A": [3.705, 3.707, 11.334], "volume_per_formula_unit_A3": 38.64, "mean_bond_A_and_coordination": {"Al": [1.838, 4.1], "Ti": [1.91, 5.2]}, "framework's_bonds": {"ideal": 48, "lost": 6, "new": 0}, "largest_shift_from_an_ideal_site_A": 0.95, "HSE06_gap_eV": 3.95}, "α-PbO₂-type": {"space_group": "P-1", "a_b_c_A": [4.796, 5.503, 4.95], "volume_per_formula_unit_A3": 32.27, "mean_bond_A_and_coordination": {"Ti": [1.919, 4.7], "Al": [1.876, 5.1]}, "framework's_bonds": {"ideal": 48, "lost": 6, "new": 2}, "largest_shift_from_an_ideal_site_A": 0.62, "HSE06_gap_eV": 4.07}, "brookite": {"space_group": "P2_1", "a_b_c_A": [9.396, 5.553, 5.239], "volume_per_formula_unit_A3": 33.98, "mean_bond_A_and_coordination": {"Ti": [1.948, 5.4], "Al": [1.828, 4.2]}, "framework's_bonds": {"ideal": 48, "lost": 4, "new": 0}, "largest_shift_from_an_ideal_site_A": 0.7, "HSE06_gap_eV": 3.53}}, "notes_on_the_results": {"doubts": ["The anatase cell ends in another form in PBEsol than in r²SCAN+rVV10 and the LDA, so their values are for different structures, in which some distances differ by about 0.9 Å or more, even at one volume.", "The α-PbO₂-type cell ends in another form in PBEsol than in r²SCAN+rVV10 and the LDA, so their values are for different structures, in which some distances differ by about 1.8 Å or more, even at one volume.", "The α-PbO₂-type cell is partly rebuilt, since in r²SCAN+rVV10 and the LDA its framework has 2 bonds that the ideal phase lacks.", "The α-PbO₂-type cell is partly rebuilt, since in PBEsol its framework has 6 bonds that the ideal phase lacks.", "HSE06's energy for the α-PbO₂-type cell isn't for the form that r²SCAN+rVV10 kept, but for another of that functional's relaxed forms, which HSE06 puts 84 meV per formula unit lower."]}, "run_times": ["a search with the learned potential PET-MAD, 4 runs (24 atoms): 140 to 211 s each on 16 vCPUs (AMD EPYC, Intel Xeon).", "a search with the learned potential PET-MAD, 4 runs (24 atoms): 208 to 359 s each on 32 vCPUs (AMD EPYC).", "PBEsol relaxation in VASP, 33 runs (24 atoms): 62 to 490 s each on 16 vCPUs (AMD EPYC, Intel Xeon).", "PBEsol forces on displaced atoms in VASP, 11 runs (24 atoms): 529 to 1,408 s each on 16 vCPUs (AMD EPYC, Intel Xeon).", "r²SCAN+rVV10 relaxation in VASP, 14 runs (24 atoms): 239 to 1,322 s each on 16 vCPUs (AMD EPYC, Intel Xeon).", "PBEsol permittivity and Born charges by perturbation theory in VASP, 3 runs (24 atoms): 521 to 1,216 s each on 16 vCPUs (AMD EPYC, Intel Xeon).", "r²SCAN+rVV10 forces on displaced atoms in VASP, 8 runs (24 atoms): 698 to 1,206 s each on 16 vCPUs (AMD EPYC).", "LDA relaxation in VASP, 12 runs (24 atoms): 97 to 678 s each on 16 vCPUs (AMD EPYC, Intel Xeon).", "LDA forces on displaced atoms in VASP, 5 runs (24 atoms): 149 to 803 s each on 16 vCPUs (AMD EPYC).", "r²SCAN+rVV10 relaxation under constant forces in VASP, 2 runs (24 atoms): 907 to 1,349 s each on 16 vCPUs (AMD EPYC, Intel Xeon).", "r²SCAN+rVV10 levels on a fine mesh in VASP (24 atoms): 372 s on 16 vCPUs (Intel Xeon).", "PBEsol relaxation under constant forces in VASP, 2 runs (24 atoms): 318 to 369 s each on 16 vCPUs (AMD EPYC).", "PBEsol levels on a fine mesh in VASP, 6 runs (24 atoms): 197 to 312 s each on 16 vCPUs (AMD EPYC, Intel Xeon).", "LDA permittivity and Born charges by perturbation theory in VASP (24 atoms): 939 s on 16 vCPUs (AMD EPYC).", "LDA relaxation under constant forces in VASP, 2 runs (24 atoms): 151 to 276 s each on 16 vCPUs (AMD EPYC, Intel Xeon).", "LDA levels on a fine mesh in VASP (24 atoms): 161 s on 16 vCPUs (Intel Xeon).", "HSE06 single point in VASP, 5 runs (24 atoms): 368 to 893 s each on 32 vCPUs (AMD EPYC, Intel Xeon).", "dielectric-dependent hybrid single point in VASP (24 atoms): 506 s on 32 vCPUs (AMD EPYC)."]}